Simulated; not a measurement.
{"formula": "YSbO4", "space_group": "P2_1/c", "property": "lattice thermal conductivity", "of": {"temperature_K": 600}, "method": {"name": "the phonons' Boltzmann equation by relaxation times, with three-phonon and isotope scattering, and wave-like tunnelling between branches, on forces from r²SCAN", "program": "The DFT code and phono3py 4.13, with our own scripts for the force constants", "known_error": "In our tests near 300 K, some in PBEsol, crystals that were too anharmonic for this method or had imaginary modes came out at 0.3 to 4 times the measured value."}, "notes": ["The crystal is taken as perfectly ordered, and any mixing of its elements on one kind of site, as in a solid solution, would usually lower the conductivity, and greatly if their masses differ widely.", "Wavevectors q are in the reciprocal axes of the conventional cell.", "The values leave out spin–orbit coupling.", "The remaining notes are on the crystal's structure and ground state.", "The gap in r²SCAN is typically 20 to 30% too narrow, by our tests."], "caution": "Some of these results are doubtful; see the notes after them.", "structure": {"cell": {"a": 7.585, "b": 5.345, "c": 7.482, "beta": 98.85}, "sites": [["Y", "4e", 0.1457, 0.2253, 0.3903], ["Sb", "4e", 0.3368, 0.7313, 0.1935], ["O", "4e", 0.1144, 0.5237, 0.1745], ["O", "4e", 0.1776, 0.0095, 0.1203], ["O", "4e", 0.3304, 0.6213, 0.9395], ["O", "4e", 0.4338, 0.0929, 0.8068]], "relaxed_in": "r²SCAN", "starting_structure": "a calculated one from the Alexandria database"}, "values": {"conductivity_W_per_m_K": null}, "ground_state": {"method": "r²SCAN", "program": "dft", "energy_above_hull_meV_per_atom": 0, "magnetic_order": "none"}, "notes_on_the_results": {"notes": ["The conductivity isn't settled, since the fitted force constants give imaginary phonons, among them one of 14i cm⁻¹ at q = (1/3, 0, 0) (in the Brillouin zone of P2_1/c), moving the atoms mostly along b, with 42% of its kinetic energy on Sb, 33% on Y and 25% on O, so the crystal may be unstable at 0 K in this method, though the error from the fit or the k-points can be as large in a soft mode.", "With the imaginary modes simply left out, phono3py gives 3.2 W/(m K) at 600 K, as a mean over directions, with principal values from 2.4 to 3.7. That is by relaxation times and tunnelling, and without four-phonon scattering. It may be far off, and counts as no value. In our test in DFT, five real crystals with modes of up to 110i cm⁻¹ came out at 0.3 to 1.9 times their measured conductivities.", "Its harmonic spectrum, by frozen waves, leaves it unsettled whether any mode is imaginary. The lowest came out at 10i cm⁻¹ at q = (1/3, 0, 0)."]}, "run_times": {"this_property": ["Drawing of randomly displaced supercells: 3 s on 4 vCPUs (AMD EPYC).", "r²SCAN single point, 74 runs: from 6 s (72 atoms, 4 k-points) to 34 s (120 atoms, 2×2×2 k-mesh) on 16 vCPUs, summing to 18 min.", "r²SCAN DFPT permittivity and Born charges with their ground state (24 atoms, 32 k-points, further k-points of its own for the field's response): 20 s on 16 vCPUs (AMD EPYC).", "phono3py, harmonic phonons, after a fit of force constants to given forces (24 atoms, 225 q-points): 2.9 min on 16 vCPUs (Intel Xeon).", "phono3py, phonon Boltzmann transport by relaxation times with three-phonon scattering, after a fit of force constants to given forces (24 atoms, 225 q-points): 5.0 min on 16 vCPUs (Intel Xeon).", "Together these used 7.1 vCPU-hours."]}}